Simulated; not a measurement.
{"material": "amorphous As₂₀Ge₁₆Te₃₅Se₂₉", "family": "selector and phase-change alloys", "design": {"base": "Te", "second": "Se", "second_percent": 29, "third": "Ge", "third_percent": 16, "fourth": "As", "fourth_percent": 20}, "nominal_atomic_percent": {"As": 20.0, "Ge": 16.0, "Se": 29.0, "Te": 35.0}, "method": "A learned potential (a NEP) cooled 6 melts of about 100 atoms (starting temperature 1200 K) at 0.7 K/ps, under 0.3 GPa, and another, PET-MAD, annealed them. r²SCAN+rVV10 then relaxed each glass's atoms and volume at 0 K. The melts were cooled under a load, which was chosen to bring six trial glasses near their measured densities. So fast a quench leaves more disorder than a real glass has, and the composition may really crystallise or unmix. VASP then calculated the cells in r²SCAN+rVV10 at one k-point, without spin. A cell counts as relaxed if no force is over 0.15 eV/Å. A learned potential proposes how the ions follow a strain or a field, and directions in which it slides are pinned. That can leave one cell's modulus a fifth too high. The moduli are Voigt's averages, an upper bound. Neighbours are counted within 0.4 Å of the sum of their covalent radii but not across four-membered rings, and their means are over the atoms. The mean bond length averages each kind of bond's median. The formation energy is from the elements' crystals and molecules, whose runs had their own cutoff and k-meshes, with no correction. The electrons' responses are plain r²SCAN's. The spectrum is of independent electrons on a finer mesh, with the empty bands raised by HSE06's shift. Tauc's line is fitted where α is 100,000 to 400,000 per cm. The index is at 1550 nm, from that spectrum alone. The index leaves out the defects' absorption, below the Tauc gap or under 0.25 eV in r²SCAN. A nearly gapless cell's index can be a fifth from the others'.", "check_against_measurements": {"summary": "Against measurements on chalcogenide films and glasses, this method's mean error, and its root-mean-square error in a change, were: density 3% low and 4% (32 cases, and 1 with no value); Young's modulus 14% low and 20% (32 cases); index 7% high and 11% (18 cases); dielectric constant κ 4% high and 24% (8 cases, and 2 with no value); Tauc gap 22% low and 29% (27 cases). Over amorphous materials of all sorts, they were 1% high and 2% for 50 bond lengths, and 1% high and 13% for 53 coordination numbers. Between like materials the Tauc gap did no better than predicting no change. There were too few cases to judge dielectric constant κ. No formation energy or thermal conductivity was compared.", "properties": {"density": {"bar": "met", "least_change_taken_as_resolved": "10%"}, "Young's modulus": {"bar": "missed, with an error in a change of 20%, against a bar of 13% and 44% for predicting no change", "least_change_taken_as_resolved": "22%"}, "refractive index": {"bar": "missed, with an error in a change of 11%, against a bar of 3.5% and 22% for predicting no change", "least_change_taken_as_resolved": "13%"}, "mean bond length": {"bar": "missed, with an error in a change of 2.7% among films, against a bar of 2% and 22% for predicting no change", "least_change_taken_as_resolved": "4%"}, "mean coordination number": {"bar": "missed, with an error in a change of 13% (15% among films), against a bar of 10% and 69% for predicting no change", "least_change_taken_as_resolved": "17%"}}, "failed": {"Tauc gap, between like materials": "an error in a change of 29%, against a bar of 9% and 24% for predicting no change"}}, "remarks": ["Tauc's line is fitted to the cells' mean r²SCAN spectrum of independent electrons, raised by that much, where α is 100,000 to 400,000 cm⁻¹."], "density_g_per_cm3": {"mean": 4.914, "standard_error": 0.028, "cells": 6}, "youngs_modulus_gpa": {"mean": 19.185, "standard_error": 1.039, "cells": 6}, "refractive_index": {"mean": 3.487, "standard_error": 0.063, "cells": 4}, "static_dielectric_constant": {"mean": 17.927, "standard_error": 1.431, "cells": 4}, "tauc_gap_ev": {"mean": 0.901, "standard_error": 0.023, "cells": 4}, "mean_coordination": {"mean": 2.54, "standard_error": 0.009, "cells": 6}, "mean_bond_length_angstrom": {"mean": 2.538, "standard_error": 0.003, "cells": 6}, "formation_energy_ev_per_atom": {"mean": -0.011, "standard_error": 0.003, "cells": 6}, "reuss_lower_bound_on_youngs_modulus_gpa": 17.822, "neighbours": {"As": {"As": {"number": 0.517, "median_distance_angstrom": 2.511}, "Ge": {"number": 0.258, "median_distance_angstrom": 2.491}, "Se": {"number": 0.958, "median_distance_angstrom": 2.427}, "Te": {"number": 1.275, "median_distance_angstrom": 2.647}}, "Ge": {"As": {"number": 0.323, "median_distance_angstrom": 2.491}, "Ge": {"number": 0.021, "median_distance_angstrom": 2.477}, "Se": {"number": 2.24, "median_distance_angstrom": 2.391}, "Te": {"number": 1.354, "median_distance_angstrom": 2.623}}, "Se": {"As": {"number": 0.661, "median_distance_angstrom": 2.427}, "Ge": {"number": 1.236, "median_distance_angstrom": 2.391}, "Te": {"number": 0.098, "median_distance_angstrom": 2.588}}, "Te": {"As": {"number": 0.729, "median_distance_angstrom": 2.647}, "Ge": {"number": 0.619, "median_distance_angstrom": 2.623}, "Se": {"number": 0.081, "median_distance_angstrom": 2.588}, "Te": {"number": 0.648, "median_distance_angstrom": 2.803}}}, "spectrum": {"note": "Near and below the gap it includes the defect states that so fast a quench leaves.", "photon_energy_ev": [0.4, 0.9, 1.4, 1.9, 2.4, 2.9, 3.4, 3.9], "epsilon_2": [0.0, 0.412, 3.946, 7.579, 10.04, 10.986, 10.66, 10.19]}, "notes_on_the_results": {"remarks": ["HSE06's highest filled and lowest empty levels at Γ, which may be a defect's, lie 0.96, 1.07, 1.01, 0.87 eV apart in the cells. It puts the six levels on each side of the gap 0.40 eV further apart, on average, than r²SCAN does.", "The cells' own indices are 3.417, 3.446, 3.409, 3.668, and those cells' mean density is 4.920 g/cm³."]}, "run_times": ["melt and quench on a learned NEP in LAMMPS, and an anneal on PET-MAD-S 1.6, 6 runs (100 atoms): 865 to 909 s each on 4 vCPUs (AMD EPYC).", "r²SCAN+rVV10 relaxation in VASP, 6 runs (100 atoms): 385 to 2,395 s each on 16 vCPUs (AMD EPYC, Intel Xeon).", "r²SCAN response to a field in VASP, 4 runs (100 atoms): 1,505 to 2,871 s each on 16 vCPUs (AMD EPYC, Intel Xeon).", "r²SCAN+rVV10 force constants in VASP, 4 runs (100 atoms): 593 to 623 s each on 16 vCPUs (AMD EPYC, Intel Xeon).", "r²SCAN+rVV10 elastic constants in VASP, 6 runs (100 atoms): 704 to 1,645 s each on 16 vCPUs (AMD EPYC, Intel Xeon).", "HSE06 levels in VASP, 4 runs (100 atoms): 209 to 255 s each on 16 vCPUs (AMD EPYC, Intel Xeon).", "r²SCAN optical spectrum in VASP, 4 runs (100 atoms): 601 to 1,077 s each on 16 vCPUs (AMD EPYC)."]}